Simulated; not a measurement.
{"title": "Diffusion of H through ordered TiAlN₂, as an interstitial", "series": ["H in conducting nitrides, between the sites", "Light impurities in ordered TiAlN₂, between the sites"], "method": "Plane-wave PAW DFT in VASP 6.6.1, in a neutral periodic cell of the ideal crystal, of fixed size, with no spin–orbit coupling. The supercells have no spin, though PBEsol tested the guest's main structures for a moment. The learned potentials PET-OMat-S 1.0 and PET-MAD-S 1.6 proposed structures and shaped the optimiser's steps, and give none of the values. r²SCAN relaxed them with quicker settings: a coarse 2×2×2 k-mesh, a smearing of 0.2 eV, a cutoff of 400 eV, and softer PAW datasets, some with fewer semicore shells. Those also gave the guest's force constants, by central differences with the host held still. Its final energies are single points at 500 eV, with the recommended or harder datasets, on a 5×5×5 mesh in the coarse mesh's density (Harris's energy), extrapolated from a smearing of 0.1 eV to none. For those each structure was given any symmetry that it had within 0.1 Å, and stretched to those datasets' lattice, which was relaxed at 800 eV. r²SCAN+rVV10, PBEsol and RPBE gave single points at those structures on the coarse mesh, stretched to each one's own lattice (for r²SCAN+rVV10 only to first order, by the pressure), and take r²SCAN's correction for the mesh and its force constants. Each relaxed its own gases and elements.", "search": "Between them the potentials found 20 forms and tried 124 paths. r²SCAN's runs on those that could matter numbered 27 for single points, 3 for relaxations and 7 for searches for saddles. Each new saddle that converged was followed down to its ends. Twenty random cases were searched again, harder and from another seed but with the same potentials. They gave no path that was over 0.02 eV (1%) lower. The guest may push out a host atom that stays near, but the crystal has no other defect. In a real film, grain boundaries are often much faster than the lattice.", "definitions": "A migration barrier is the highest saddle of the lowest path found on which the guest can travel without end in those directions, over its lowest form. Directions are on the conventional cell's three axes. The diffusivity is a lone interstitial's, from harmonic transition-state theory for each hop found, summed over the crystal's network of them. It counts only the guest's own vibrations, and leaves out the host's, tunnelling, recrossing, expansion, melting and changes of phase. The theory fails where a barrier is under a few kT, and an error of 0.1 eV is 0.75 decades at 400 °C. The activation energy and D₀ are those of the tangent to ln D against 1/kT. The permeability is the interstitials' steady flux times a film's thickness, with 1 bar of each named gas on one side and no guest on the other. It assumes a dilute solution, surfaces in equilibrium with the gases, and that no compound of the guest forms, so under a reactive gas it's only a coefficient, to be scaled down to the guest's real activity. A relaxation volume is the defect's swelling of the crystal at a fixed shape: the rise in the cell's pressure times its volume, over the bulk modulus for an even scaling of the perfect crystal. A free crystal's can differ much where the crystal is anisotropic or its atoms shift under pressure, and a small one even in sign. The strain energy is roughly what the even swelling would release, and hasn't been taken off.", "known_errors": "The main method was set against measurements of hydrogen in compounds: 1 of its activation energies was off by 22% (0.10 eV too high). That had too few cases for a verdict. Any other quantity here is unchecked. In tests, a still finer mesh moved barriers by up to 0.04 eV (3%) in eight cases, harder datasets at 600 eV by up to 0.01 eV (1%) in six, and a self-consistent density by as much in five. The fine mesh's own correction can be 0.2 eV (about 10%), so the path that the coarse one chose may not be quite the lowest. The cell's size wasn't tested. Relaxation volumes come from the coarse mesh, and were up to 12% off for five interstitials, and probably about 20% for copper's vacancy, though one doubtful test gave 50%. A hop that seemed to lie well under the highest had only one single point, which can miss its top.", "host": {"name": "ordered TiAlN₂", "structure": "rock salt with its two metals in the γ-LiFeO₂ order, as a model of the random alloy", "space_group": "I4_1/amd (141)", "r²SCAN lattice constants, Å": [4.155, 4.155, 8.318], "r²SCAN bulk modulus, under a uniform stretch with no relaxation, GPa": 278, "supercell": "128 sites, about 12 Å or more from their images", "formation energy, eV per atom": {"r²SCAN": -1.56, "r²SCAN+rVV10": -1.63, "PBEsol": -1.52, "RPBE": -1.14}, "r²SCAN mean Bader charges, e": {"Ti": 1.82, "Al": 2.46, "N": -2.14}}, "traps": "In r²SCAN, the Al vacancy binds this guest by 2.15 eV. That vacancy isn't a plain one: when alone a host atom takes another element's site, and with the guest a host atom takes another element's site. In r²SCAN, the N vacancy binds this guest by 2.53 eV. In r²SCAN, the Ti vacancy binds this guest by 2.10 eV. That vacancy isn't a plain one: when alone a host atom takes another element's site, and with the guest a host atom takes another element's site. With vacancies in equilibrium, r²SCAN has at most about 10^-9 of the guests as interstitials at 400 °C. So a measured diffusivity would be that much lower, unless the guest moves faster with vacancies, which wasn't calculated. Such traps lower the effective diffusivity, but not the steady permeation by interstitials.", "values": {"migration barrier within the (0 0 1) plane, eV": {"static": {"r²SCAN": 0.34, "r²SCAN+rVV10": 0.34, "PBEsol": 0.24, "RPBE": 0.28}, "with zero-point energies": {"r²SCAN": 0.25, "r²SCAN+rVV10": 0.25, "PBEsol": 0.15, "RPBE": 0.2}}, "migration barrier in all three dimensions, eV": {"static": {"r²SCAN": 0.5, "r²SCAN+rVV10": 0.49, "PBEsol": 0.34, "RPBE": 0.41}, "with zero-point energies": {"r²SCAN": 0.4, "r²SCAN+rVV10": 0.4, "PBEsol": 0.25, "RPBE": 0.31}}, "agreement": "r²SCAN, r²SCAN+rVV10, PBEsol and RPBE put the lowest static barrier from 0.24 to 0.34 eV, a spread of 29% of r²SCAN's value.", "directions": "At its barrier, travel within the (0 0 1) plane is by separate channels or layers that run different ways, and one guest keeps to one of them. They meet 0.48 eV over the lowest form, in r²SCAN with the quicker settings.", "diffusivity in the fastest direction": {"direction, in r²SCAN at 400 °C": "within the (0 0 1) plane", "log₁₀ D, with D in m²/s": {"100 °C": {"r²SCAN": -10.5, "r²SCAN+rVV10": -10.5, "PBEsol": -9.2, "RPBE": -9.9}, "400 °C": {"r²SCAN": -8.7, "r²SCAN+rVV10": -8.8, "PBEsol": -8.1, "RPBE": -8.5}, "800 °C": {"r²SCAN": -7.9, "r²SCAN+rVV10": -7.9, "PBEsol": -7.6, "RPBE": -7.8}}, "activation energy at 400 °C, eV": {"r²SCAN": 0.29, "r²SCAN+rVV10": 0.3, "PBEsol": 0.19, "RPBE": 0.24}, "log₁₀ D₀ at 400 °C, with D₀ in m²/s": {"r²SCAN": -6.6, "r²SCAN+rVV10": -6.5, "PBEsol": -6.7, "RPBE": -6.7}}, "diffusivity in the slowest direction": {"direction, in r²SCAN at 400 °C": "along [0 0 1]", "log₁₀ D, with D in m²/s": {"100 °C": {"r²SCAN": -11.6, "r²SCAN+rVV10": -11.6, "PBEsol": -9.9, "RPBE": -10.6}, "400 °C": {"r²SCAN": -9.1, "r²SCAN+rVV10": -9.1, "PBEsol": -8.4, "RPBE": -8.7}, "800 °C": {"r²SCAN": -8.1, "r²SCAN+rVV10": -8.1, "PBEsol": -7.7, "RPBE": -7.9}}, "activation energy at 400 °C, eV": {"r²SCAN": 0.4, "r²SCAN+rVV10": 0.4, "PBEsol": 0.24, "RPBE": 0.31}, "log₁₀ D₀ at 400 °C, with D₀ in m²/s": {"r²SCAN": -6.2, "r²SCAN+rVV10": -6.2, "PBEsol": -6.5, "RPBE": -6.4}}, "r²SCAN's diffusivity of deuterium over that of H": {"100 °C": 0.46, "400 °C": 0.6, "800 °C": 0.66}, "log₁₀ of the permeability in the fastest direction, in atoms m⁻¹ s⁻¹": {"under H₂": {"100 °C": {"r²SCAN": -20.7, "r²SCAN+rVV10": -20.3, "PBEsol": -16.1, "RPBE": -19.4}, "400 °C": {"r²SCAN": -3.0, "r²SCAN+rVV10": -2.8, "PBEsol": -0.5, "RPBE": -2.2}, "800 °C": {"r²SCAN": 5.2, "r²SCAN+rVV10": 5.3, "PBEsol": 6.8, "RPBE": 5.8}}}}, "the lowest form, in r²SCAN": {"form": "The guest lies 1.7 Å from the nearest site, which is one of Ti.", "guest's nearest atoms' distances, Å": {"Ti": [1.65, 1.65], "N": [1.9, 1.9, 1.92, 1.92], "Al": [1.96, 1.96]}, "guest's Bader charge, e": -0.34, "guest's Bader volume, Å³": 2.9, "quanta of the guest's vibrations, meV": [148, 181, 230], "relaxation volume, Å³": 3.2, "strain energy of the fixed cell, eV": 0.01, "atoms around the guest (x y z from it, Å)": "Ti -0.84 -1.00 -1.02; Ti -0.84 1.00 1.02; N -0.93 1.12 -1.22; N -0.93 -1.12 1.22; N 1.27 -1.08 -0.95; N 1.27 1.08 0.95; Al 1.27 1.08 -1.05; Al 1.27 -1.08 1.05; N -2.93 -1.04 -0.94; N -2.93 1.04 0.94; Al -2.94 1.05 -1.05; Al -2.94 -1.05 1.05; Ti -0.86 3.12 -1.07; Ti -0.86 -3.12 1.07; N 1.23 1.04 -3.01; N -0.85 -3.11 -1.13; N -0.85 3.11 1.13; N 1.23 -1.04 3.01; Al -0.86 -1.05 3.14; Al -0.86 1.05 -3.14; N -0.85 1.03 3.22; N -0.85 -1.03 -3.22"}, "the highest saddle for travel within the (0 0 1) plane, in r²SCAN": {"on a hop in which": "the guest moves 0.88 Å", "form": "The guest lies 1.2 Å from the nearest site, which is one of N.", "guest's nearest atoms' distances, Å": {"N": [1.34], "Ti": [1.69, 1.7]}, "guest's Bader charge, e": -0.13, "guest's Bader volume, Å³": 2.5, "quanta of the guest's vibrations across the path, meV": [156, 236], "relaxation volume, Å³": 3.3, "strain energy of the fixed cell, eV": 0.01, "atoms around the guest (x y z from it, Å)": "N -0.67 -0.77 0.87; Ti -0.59 1.42 0.70; Ti -0.58 -0.68 -1.44; Al 1.64 -0.73 0.70; N 1.52 -0.70 -1.28; N 1.52 1.39 0.59; N -0.60 1.43 -1.54; Al 1.50 1.39 -1.39; Al -2.69 -0.70 0.69; Ti -0.58 -2.76 0.69; Al -0.57 -0.69 2.80; N -2.66 -0.69 -1.29; N -2.66 1.39 0.58; N 1.51 -0.69 2.66; N 1.51 -2.76 0.59; N -0.57 -2.78 -1.50; N -0.58 1.39 2.87; Al -2.66 1.39 -1.40; Ti 1.51 1.39 2.76; Al 1.50 -2.77 -1.39"}, "the highest saddle for travel in all three dimensions, in r²SCAN": {"on a hop in which": "the guest moves 0.88 Å", "form": "The guest lies 1.34 Å from the nearest site, which is one of N.", "guest's nearest atoms' distances, Å": {"N": [1.35], "Ti": [1.69]}, "guest's Bader charge, e": -0.08, "guest's Bader volume, Å³": 2.4, "quanta of the guest's vibrations across the path, meV": [161, 203], "relaxation volume, Å³": 3.0, "strain energy of the fixed cell, eV": 0.01, "atoms around the guest (x y z from it, Å)": "N 0.87 0.77 0.68; Ti -1.28 0.76 0.81; Al 0.93 0.85 -1.36; Al 0.92 -1.43 0.83; N 0.88 -1.32 -1.17; N -1.25 0.82 -1.43; N -1.27 -1.35 0.95; Ti -1.18 -1.25 -1.23; Ti 0.85 0.77 2.85; Al 0.84 2.88 0.79; Ti 2.93 0.76 0.78; N 0.86 -1.31 2.77; N 0.86 2.85 -1.19; N -1.23 2.86 0.89; N -1.23 0.77 2.99; N 2.94 0.78 -1.40; N 2.94 -1.32 0.90; Ti -1.24 2.84 -1.30; Al -1.23 -1.32 2.89; Ti 2.93 -1.31 -1.29; N -3.32 0.78 0.69; N 0.86 0.78 -3.28"}, "path": {"about": "These hops can be repeated without end, with any steps between forms that differ by under 0.35 Å, which are taken to have no barrier and aren't listed. Energies here are r²SCAN's with the quicker settings, which can be 0.1 eV or more off, over form A, which is the lowest. A form with no energy wasn't fully relaxed in DFT, and its shape may be a learned potential's.", "forms": {"A": {"energy, eV": 0.0, "form": "The guest lies 1.7 Å from the nearest site, which is one of Ti.", "guest's nearest atoms' distances, Å": {"Ti": [1.65, 1.65], "N": [1.9, 1.9, 1.92, 1.92], "Al": [1.96, 1.96]}}, "B": {"energy, eV": 0.07, "form": "The guest lies 0.9 Å from the nearest site, which is one of N.", "guest's nearest atoms' distances, Å": {"N": [1.04]}}}, "hops": [{"from": "A", "to": "B", "in which": "the guest moves 0.88 Å", "top, eV": 0.32}, {"from": "B", "to": "B", "in which": "the guest moves 0.88 Å", "top, eV": 0.13}, {"from": "B", "to": "A", "in which": "the guest moves 0.88 Å", "top, eV": 0.32}]}, "run_times": ["a perfect crystal, relaxed in r²SCAN in VASP, 4 runs (1 to 8 atoms): 50 to 2,509 s each on 32 vCPUs (AMD EPYC).", "a perfect crystal, relaxed in PBEsol in VASP, 3 runs (1 to 8 atoms): 27 to 818 s each on 32 vCPUs (AMD EPYC).", "a perfect crystal, relaxed in RPBE in VASP, 3 runs (1 to 8 atoms): 27 to 925 s each on 32 vCPUs (AMD EPYC).", "a perfect crystal, relaxed in r²SCAN+rVV10 in VASP, 3 runs (1 to 8 atoms): 52 to 1,733 s each on 32 vCPUs (AMD EPYC).", "a reference gas, relaxed in r²SCAN in VASP, with its vibrations, 2 runs (2 atoms): 197 to 351 s each on 16 vCPUs (AMD EPYC).", "a reference gas, relaxed in PBEsol in VASP, with its vibrations, 2 runs (2 atoms): 131 to 195 s each on 16 vCPUs (AMD EPYC).", "a reference gas, relaxed in RPBE in VASP, with its vibrations, 2 runs (2 atoms): 90 to 185 s each on 16 vCPUs (AMD EPYC).", "a reference gas, relaxed in r²SCAN+rVV10 in VASP, with its vibrations, 2 runs (2 atoms): 550 to 1,448 s each on 16 vCPUs (AMD EPYC).", "single points in r²SCAN and r²SCAN+rVV10 in VASP, with Bader charges by critic2, and r²SCAN's levels on the fine mesh, 10 runs (128 to 129 atoms): 3,148 to 9,146 s each on 32 vCPUs (AMD EPYC, Intel Xeon).", "a PBEsol single point in VASP, on the coarse mesh, 10 runs (128 to 129 atoms): 584 to 1,342 s each on 16 vCPUs (AMD EPYC, Intel Xeon).", "a RPBE single point in VASP, on the coarse mesh, 10 runs (128 to 129 atoms): 784 to 1,480 s each on 16 vCPUs (AMD EPYC, Intel Xeon).", "a search for forms and paths with the learned potential PET-OMat-S 1.0, which only proposes structures (129 atoms): 750 s on 8 vCPUs (Intel Xeon).", "a search for forms and paths with the learned potential PET-MAD-S 1.6, which only proposes structures (129 atoms): 1,658 s on 8 vCPUs (AMD EPYC).", "the choice of the next runs, with any further paths from the learned potential PET-OMat-S 1.0, 9 runs: 2 to 72 s each on 4 vCPUs (AMD EPYC, Intel Xeon).", "a r²SCAN single point in VASP, to screen a proposed structure, 27 runs (129 atoms): 404 to 1,170 s each on 16 vCPUs (AMD EPYC, Intel Xeon).", "a r²SCAN relaxation in VASP, with the guest's force constants, 3 runs (129 atoms): 1,675 to 1,756 s each on 32 vCPUs (AMD EPYC).", "a r²SCAN search for a saddle in VASP, with the guest's force constants and a descent to its ends, 7 runs (129 atoms): 2,098 to 4,803 s each on 32 vCPUs (AMD EPYC, Intel Xeon).", "PBEsol single points in VASP, with and without spin, 2 runs (129 atoms): 1,696 to 2,279 s each on 16 vCPUs (AMD EPYC)."]}